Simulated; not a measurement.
{"formula": "Ge", "crystal": "Ge", "space_group": "Fd-3m", "property": "how much a point defect lowers the lattice thermal conductivity", "of": {"defect": "P on Ge's site", "site": "8a (0.125, 0.125, 0.125)", "charge": 1, "unpaired_electrons": 0, "guest's_distance_from_that_site_in_r²SCAN_Å": 0.0, "masses_amu": {"P": 31.0, "Ge": 72.6}, "1e20_per_cm3_as_percent_of_the_atoms": 0.23}, "series": ["Defects on Ge's site in Ge, at a charge of +1, as scatterers of heat", "P on Ge's site in Ge, at each charge, as a scatterer of heat", "P on Ge's site in different crystals, at a charge of +1, as a scatterer of heat"], "method": {"programs": "VASP 6.6.1 for the forces, phono3py 4.13 for three-phonon scattering and the Boltzmann equation, FourPhonon 1.3 for four-phonon scattering, and our own scripts for the sum over the three lowest branches, isotope scattering (by Tamura's formula), relaxations, force constants and T-matrix", "steps": ["The defect's spin and starting structure were taken from a separate search of ours in VASP, among several structures. By that search's energies in r²SCAN, set against HSE06's band edges, this is its stable charge for Fermi levels from 0 to 0.76 eV above the valence-band top, in a gap of 0.76 eV.", "It was relaxed in r²SCAN in supercells of 64 and 216 sites, and from r²SCAN's structure in HSE06 and in PBEsol in 64, each at that method's own lattice constants, in a uniform background charge. Since one k-point can distort a defect in the small supercell, r²SCAN relaxed it there with 4 symmetric ones, and the force that one alone then leaves was taken out of the other two methods' relaxations. Its distances and stretching constants are given for the large supercell in r²SCAN, and for the small one in the other two.", "In each of those, force constants were calculated for the guest and its first neighbours, and for any far-moved or spin-bearing atoms and their neighbours, by moves of ±0.02 Å, with symmetry used for equivalent atoms. In r²SCAN's small supercell that was done for the nearest 17 atoms, out to about the second neighbours, and every method takes the outer ones' part from there. HSE06 and PBEsol take the change from the small supercell to the large one from r²SCAN. Further out, to about 11 Å, the change in the force constants comes from the defect's strain and the pure crystal's third-order constants.", "Each phonon's rate of scattering is the T-matrix's, which holds to all orders for one defect in an endless crystal (after Mingo and others, 2010). It's averaged over the defect's orientations, multiplied by the concentration, and added to the phonon's other rates. A rate that is given for a frequency is a weighted mean over the phonons within about 12% of it, each scaled to it as the fourth power (or within about 20% and as the square, for the pure crystal's). So near a sharp resonance it can be far from the rate at that very frequency. Mass and bonds interfere, so their separate parts don't add up to the whole. A resonance here is a frequency at which one scattering channel's phase shift rises through an odd multiple of π/2, where that channel scatters as strongly as it can. It may be sharp or very broad, and is counted only if the shift goes on by at least 0.1π before it falls back. The shifts are found with the crystal's spectrum smoothed over about 0.2% of its highest frequency, so a resonance that needs a sharper feature of that spectrum, such as a flat band's edge, isn't counted. In 200 tests on coarser grids of frequencies and wavevectors, 96% gave the same result within 3%. In the others the lowest resonance moved by up to 60%, or was found on only one grid.", "The pure crystal was relaxed in each method, at 0 K and with no thermal expansion. HSE06's was relaxed in r²SCAN with the hybrid's change in the forces and stress added, as found in a supercell of 64 atoms.", "Its harmonic force constants come from moving each atom by ±0.02 Å, in r²SCAN in a supercell of 216 atoms. HSE06's and PBEsol's are those, plus the method's own difference from r²SCAN in 64 atoms. Each supercell has one k-point, away from Γ, and a cutoff of 420 eV. The host's Ge has its d shell in the PAW core.", "Its third- and fourth-order constants were fitted to the forces in small, randomly shaken supercells, in r²SCAN and in PBEsol. HSE06 has no fit of its own. It takes r²SCAN's, with the third order multiplied by 1.01, the ratio of the two methods' cubic forces in one shaken supercell.", "The conductivity is the lattice's alone, with three-phonon, four-phonon and natural isotope scattering, and is a mean over directions unless one is named. Relaxation times were summed over a mesh of 29,791 wavevectors, except in the three lowest branches, which our own script summed over 6,000 distinct ones that crowd towards Γ. There the three- and four-phonon rates are interpolated, with the three-phonon ones near Γ calculated on meshes two and four times as fine. For longer waves than were calculated, both are taken to fall as the square of the frequency. What the full solution of the Boltzmann equation adds to the relaxation times' result was taken from a mesh of 9,261 wavevectors, and the tunnelling between branches was added."], "known_error": "This method missed our pass mark against measurements at 300 K. For 11 impurities that give few free carriers, r²SCAN's added thermal resistivity is typically off by a factor of 1.6, either way, where the mark was 1.5. The worst three are off by 2.5 to 3, and the conductivity itself typically by 22%. Of 21 pairs of their samples that differ clearly, 15 are in the right order. A twelfth impurity gave no result. It's much worse for dopants that give free carriers. For five in Si, 3C-SiC and GaN, the measured added resistivity is typically four times r²SCAN's, and can be far more, probably because the carriers' own scattering is left out. So these values aren't those of a crystal with that many free carriers. The change in the force constants is cut off beyond the nearest atoms, in every method alike. Against r²SCAN's own forces for a frozen sound wave, on ten dopants, that put the bonds' part of the scattering off by about 10% in the middle of the acoustic band, and by a typical factor of 1.5 (2.7 at worst) at the lowest frequencies tested, either way. Against published calculations of 12 defects, r²SCAN's added resistivity is within 40% for nine. For three shallow dopants it's about two to four times smaller than theirs, which we haven't explained."}, "results": {"r²SCAN": {"mean_conductivity_at_300_K_without_free_carriers_W_per_m_K": {"pure": 57.9, "1e17 per cm³": 57.9, "1e18 per cm³": 57.8, "1e19 per cm³": 57.0, "1e20 per cm³": 50.7, "1e21 per cm³": 32.5}, "defects_per_cm3_that_lower_it_by": {"a tenth": 7.5e+19, "half": "over 1e21"}, "with_1e20_defects_per_cm3": {"fall_at_300_K_percent": 12, "added_thermal_resistivity_at_300_K_m_K_per_kW": 2.4, "conductivity_at_300_K_with_part_of_the_scattering_W_per_m_K": {"the change of mass alone": 52.7, "the change of the bonds alone": 54.2}, "other_conductivities_W_per_m_K": {"at 200 K": {"pure": 90.7, "with_defects": 76.4}, "at 400 K": {"pure": 42.4, "with_defects": 38.1}, "at 600 K": {"pure": 27.0, "with_defects": 25.1}, "with boundaries that limit free paths to 20 nm, at 300 K": {"pure": 8.64, "with_defects": 7.91}, "with boundaries that limit free paths to 100 nm, at 300 K": {"pure": 19.9, "with_defects": 17.1}, "with boundaries that limit free paths to 1000 nm, at 300 K": {"pure": 37.5, "with_defects": 31.6}}, "below_which_half_of_the_heat_is_carried_by_relaxation_times_at_300_K": {"frequency_THz": {"pure": 1.7}, "free_path_nm": {"pure": 270}}, "mean_scattering_rates_of_phonons_at_300_K_per_ns": {"0.5 THz": {"by_the_defects": 0.0041, "by_their_mass_alone": 0.0035, "by_their_bonds_alone": 0.00066, "in_the_pure_crystal": 0.72}, "1 THz": {"by_the_defects": 0.068, "by_their_mass_alone": 0.059, "by_their_bonds_alone": 0.014, "in_the_pure_crystal": 3.2}, "1.5 THz": {"by_the_defects": 0.42, "by_their_mass_alone": 0.36, "by_their_bonds_alone": 0.12, "in_the_pure_crystal": 8.7}, "2 THz": {"by_the_defects": 5.0, "by_their_mass_alone": 2.3, "by_their_bonds_alone": 2.4, "in_the_pure_crystal": 21}, "3 THz": {"by_the_defects": 28, "by_their_mass_alone": 13, "by_their_bonds_alone": 8.9, "in_the_pure_crystal": 58}, "4 THz": {"by_the_defects": 27, "by_their_mass_alone": 13, "by_their_bonds_alone": 5.3, "in_the_pure_crystal": 55}}}, "lowest_resonance": "none up to 5 THz, below which over 90% of the pure crystal's heat is carried", "the_guest's_neighbours": [{"to": "4 Ge", "distance_Å": 2.43, "stretching_constant_eV_per_Å2": 4.9}], "Ge's_neighbours_in_the_pure_crystal": [{"to": "4 Ge", "distance_Å": 2.46, "stretching_constant_eV_per_Å2": 6.8}], "principal_stiffnesses_against_moving_that_atom_alone_eV_per_Å2": {"P": [10.6, 10.6, 10.6], "Ge in the pure crystal": [11.7, 11.7, 11.7]}}, "HSE06": {"mean_conductivity_at_300_K_without_free_carriers_W_per_m_K": {"pure": 63.6, "1e17 per cm³": 63.6, "1e18 per cm³": 63.5, "1e19 per cm³": 62.6, "1e20 per cm³": 55.6, "1e21 per cm³": 35.4}, "defects_per_cm3_that_lower_it_by": {"a tenth": 7.3e+19, "half": "over 1e21"}, "with_1e20_defects_per_cm3": {"fall_at_300_K_percent": 13, "added_thermal_resistivity_at_300_K_m_K_per_kW": 2.3, "conductivity_at_300_K_with_part_of_the_scattering_W_per_m_K": {"the change of mass alone": 57.9, "the change of the bonds alone": 59.5}, "other_conductivities_W_per_m_K": {"at 200 K": {"pure": 99.6, "with_defects": 83.6}, "at 400 K": {"pure": 46.5, "with_defects": 41.7}, "at 600 K": {"pure": 29.7, "with_defects": 27.5}, "with boundaries that limit free paths to 20 nm, at 300 K": {"pure": 8.86, "with_defects": 8.1}, "with boundaries that limit free paths to 100 nm, at 300 K": {"pure": 20.7, "with_defects": 17.7}, "with boundaries that limit free paths to 1000 nm, at 300 K": {"pure": 39.8, "with_defects": 33.3}}, "below_which_half_of_the_heat_is_carried_by_relaxation_times_at_300_K": {"frequency_THz": {"pure": 1.7}, "free_path_nm": {"pure": 320}}, "mean_scattering_rates_of_phonons_at_300_K_per_ns": {"0.5 THz": {"by_the_defects": 0.0041, "by_their_mass_alone": 0.0034, "by_their_bonds_alone": 0.00074, "in_the_pure_crystal": 0.64}, "1 THz": {"by_the_defects": 0.068, "by_their_mass_alone": 0.057, "by_their_bonds_alone": 0.015, "in_the_pure_crystal": 2.8}, "1.5 THz": {"by_the_defects": 0.42, "by_their_mass_alone": 0.34, "by_their_bonds_alone": 0.12, "in_the_pure_crystal": 8.0}, "2 THz": {"by_the_defects": 4.8, "by_their_mass_alone": 2.1, "by_their_bonds_alone": 2.3, "in_the_pure_crystal": 18}, "3 THz": {"by_the_defects": 30, "by_their_mass_alone": 14, "by_their_bonds_alone": 10, "in_the_pure_crystal": 58}, "4 THz": {"by_the_defects": 34, "by_their_mass_alone": 18, "by_their_bonds_alone": 7.0, "in_the_pure_crystal": 53}}}, "lowest_resonance": "none up to 5 THz, below which over 90% of the pure crystal's heat is carried", "the_guest's_neighbours": [{"to": "4 Ge", "distance_Å": 2.43, "stretching_constant_eV_per_Å2": 5.2}], "Ge's_neighbours_in_the_pure_crystal": [{"to": "4 Ge", "distance_Å": 2.46, "stretching_constant_eV_per_Å2": 7.2}], "principal_stiffnesses_against_moving_that_atom_alone_eV_per_Å2": {"P": [11.3, 11.3, 11.3], "Ge in the pure crystal": [12.1, 12.1, 12.1]}}, "PBEsol": {"mean_conductivity_at_300_K_without_free_carriers_W_per_m_K": {"pure": 48.4, "1e17 per cm³": 48.4, "1e18 per cm³": 48.4, "1e19 per cm³": 47.7, "1e20 per cm³": 43.0, "1e21 per cm³": 28.7}, "defects_per_cm3_that_lower_it_by": {"a tenth": 8.5e+19, "half": "over 1e21"}, "with_1e20_defects_per_cm3": {"fall_at_300_K_percent": 11, "added_thermal_resistivity_at_300_K_m_K_per_kW": 2.6, "conductivity_at_300_K_with_part_of_the_scattering_W_per_m_K": {"the change of mass alone": 44.8, "the change of the bonds alone": 45.5}, "other_conductivities_W_per_m_K": {"at 200 K": {"pure": 77.1, "with_defects": 65.7}, "at 400 K": {"pure": 35.0, "with_defects": 31.9}, "at 600 K": {"pure": 21.8, "with_defects": 20.4}, "with boundaries that limit free paths to 20 nm, at 300 K": {"pure": 7.3, "with_defects": 6.7}, "with boundaries that limit free paths to 100 nm, at 300 K": {"pure": 16.0, "with_defects": 13.9}, "with boundaries that limit free paths to 1000 nm, at 300 K": {"pure": 30.3, "with_defects": 25.9}}, "below_which_half_of_the_heat_is_carried_by_relaxation_times_at_300_K": {"frequency_THz": {"pure": 1.4}, "free_path_nm": {"pure": 370}}, "mean_scattering_rates_of_phonons_at_300_K_per_ns": {"0.5 THz": {"by_the_defects": 0.0055, "by_their_mass_alone": 0.0045, "by_their_bonds_alone": 0.0011, "in_the_pure_crystal": 0.77}, "1 THz": {"by_the_defects": 0.096, "by_their_mass_alone": 0.078, "by_their_bonds_alone": 0.024, "in_the_pure_crystal": 3.5}, "1.5 THz": {"by_the_defects": 0.86, "by_their_mass_alone": 0.57, "by_their_bonds_alone": 0.32, "in_the_pure_crystal": 12}, "2 THz": {"by_the_defects": 10, "by_their_mass_alone": 3.7, "by_their_bonds_alone": 6.5, "in_the_pure_crystal": 34}, "3 THz": {"by_the_defects": 35, "by_their_mass_alone": 16, "by_their_bonds_alone": 14, "in_the_pure_crystal": 80}, "4 THz": {"by_the_defects": 3.6, "by_their_mass_alone": 3.5, "by_their_bonds_alone": 1.6, "in_the_pure_crystal": 99}}}, "lowest_resonance": {"frequency_THz": 3.3}, "the_guest's_neighbours": [{"to": "4 Ge", "distance_Å": 2.44, "stretching_constant_eV_per_Å2": 4.9}], "Ge's_neighbours_in_the_pure_crystal": [{"to": "4 Ge", "distance_Å": 2.47, "stretching_constant_eV_per_Å2": 6.6}], "principal_stiffnesses_against_moving_that_atom_alone_eV_per_Å2": {"P": [10.1, 10.1, 10.1], "Ge in the pure crystal": [10.9, 10.9, 10.9]}}}, "agreement": "At 300 K, 1e20 of these defects per cm³ lower the mean conductivity by 12% in r²SCAN, 13% in HSE06 and 11% in PBEsol. So the methods agree closely on the added resistivity, whose largest value is 1.15 times the smallest. Beside that of the Ge that it replaces, the guest's mean stiffness is 9% lower in r²SCAN, 7% lower in HSE06 and 8% lower in PBEsol. In every method the changes of mass and of the bonds scatter about equally. The lowest resonance is at 3.3 THz in PBEsol, but r²SCAN and HSE06 have none in the range that was searched.", "structure": {"host": {"cell_in_Å": {"r²SCAN": {"a": 5.68}, "HSE06": {"a": 5.675}, "PBEsol": {"a": 5.701}}, "sites_in_r²SCAN": [["Ge", "8a", 0.125, 0.125, 0.125]], "origin_choice": 2, "starting_structure": "a measured one from the Crystallography Open Database"}, "the_guest's_place_in_r²SCAN_as_fractions_of_the_cell": [0.125, 0.125, 0.125], "nearby_atoms_in_r²SCAN_in_Å_from_the_guest_with_x_along_a_and_y_in_the_plane_of_a_and_b": [["P", 0.0, 0.0, 0.0], ["Ge", 1.4, -1.41, 1.4], ["Ge", 1.4, 1.4, -1.41], ["Ge", -1.4, 1.4, 1.4], ["Ge", -1.4, -1.4, -1.4], ["Ge", -2.83, -2.83, 0.02], ["Ge", 2.83, 2.83, 0.02], ["Ge", -2.83, 0.02, -2.83], ["Ge", 2.83, 0.02, 2.83], ["Ge", 0.02, 2.83, 2.83], ["Ge", 0.03, -2.84, -2.84], ["Ge", -2.83, -0.02, 2.83], ["Ge", 2.84, -0.03, -2.84], ["Ge", -0.02, 2.83, -2.83], ["Ge", -2.83, 2.83, -0.02], ["Ge", -0.02, -2.83, 2.83], ["Ge", 2.84, -2.84, -0.03]]}, "notes": {"on all the methods": ["These values are for this defect alone, spread at random, with no clusters or precipitates. The higher concentrations may be far more than the crystal can dissolve.", "A charged defect comes with free carriers or with other defects that balance its charge, and their own scattering is left out, as is any heat that carriers conduct. For a shallow dopant, the free carriers can scatter more than the dopant does.", "Spin–orbit coupling is left out.", "In r²SCAN, the added resistivity at 1e20 per cm³ changes by 1.7% without the finest mesh of wavevectors, by relaxation times, and by 2% if the second neighbours' own force constants come from the strain alone.", "The pure crystal's band gap closes, or nearly so, at Γ in PBEsol. The supercells' k-points avoid Γ, and have a gap.", "The pure crystal's own force constants and scattering rates were calculated once beforehand, in 178 core-hours, which the runs below leave out.", "VASP prints its BRMIX warning once in a charged cell's first, rough run, since that starts from neutral atoms' density. That one is harmless."]}, "run_times": ["r²SCAN relaxation in VASP, 2 runs (64 to 216 atoms): 311 to 856 s each on 32 vCPUs (AMD EPYC).", "r²SCAN relaxation in VASP (64 atoms): 86 s on 16 vCPUs (AMD EPYC).", "r²SCAN force constants in VASP (64 atoms): 920 s on 16 vCPUs (AMD EPYC).", "the change in the force constants, and the supercell's stability, 4 runs: 2 s each on 4 vCPUs (AMD EPYC).", "r²SCAN force constants in VASP, 2 runs (216 atoms): 1,390 to 1,542 s each on 32 vCPUs (AMD EPYC).", "the T-matrix, and the Boltzmann equation in phono3py, 3 runs: 272 to 469 s each on 16 vCPUs (AMD EPYC, Intel Xeon).", "the scattering's phase shifts, for any resonances, 3 runs: 91 to 103 s each on 16 vCPUs (AMD EPYC).", "HSE06 relaxation in VASP (64 atoms): 397 s on 16 vCPUs (AMD EPYC).", "HSE06 force constants in VASP (64 atoms): 1,596 s on 16 vCPUs (AMD EPYC).", "PBEsol relaxation in VASP (64 atoms): 87 s on 16 vCPUs (AMD EPYC).", "PBEsol force constants in VASP (64 atoms): 262 s on 16 vCPUs (AMD EPYC)."]}